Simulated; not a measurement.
{"formula": "ZrV2Ru5B2", "space_group": "P4/mbm", "property": "relaxed structure and formation energy", "method": {"name": "r²SCAN", "program": "dft", "known_error": "On magnetic metals in our tests, it missed measured formation enthalpies by 0.08 eV per atom and volumes by 2% on average. Its competing phases and elements may have used any of our builds. Put on one zero, their energies agreed within 0.13 meV per atom in nine of ten, but about one magnetic run in fifty ended in another state."}, "notes": ["A learned potential took the relaxation's first steps, and DFT finished it. No distortion of lower symmetry was looked for, except any that an order of spins or orbitals brings, so the crystal may be unstable against one.", "The hull is built from a list of measured and predicted phases of these elements, in the same method. Most of those were relaxed by a learned potential and then loosely by DFT, which in a few left the potential's cell as it was.", "In our tests the cohesive energies of 22 transition metals missed by 0.4 eV per atom on average, and a compound carries its elements' errors in proportion.", "The states at the Fermi level are averaged over about 0.1 eV.", "A label such as Ru1 counts that element's sites, in the structure's order.", "Our list of phases has no other structure of this formula, so none was compared.", "r²SCAN can give a metal moments that are too large, or that the real one lacks, and can choose the wrong order."], "caution": "Some of these results are doubtful; see the notes after them.", "values": {"formation_energy_eV_per_atom": -0.337, "energy_above_hull_meV_per_atom": 228, "cohesive_energy_eV_per_atom": 6.23, "band_gap_eV": 0.0, "states_at_fermi_level_per_eV_per_atom": 0.25, "unenhanced_sommerfeld_coefficient_mJ_per_K2_per_mol_of_atoms": 0.59, "density_g_per_cm3": 9.24, "volume_Å3_per_atom": 12.94, "magnetic_order": "antiferromagnetic", "kind_of_order_is_decided_in_this_method": false, "net_moment_μB_per_formula_unit": 0.0, "dimensions_of_bonding": 3, "is_polar": false, "nearest_neighbours_Å": {"Ru–B": 2.14, "Zr–Ru": 2.63, "V–B": 2.65}, "neighbours": {"Zr": "8 Ru at 2.63 Å, 2 Zr at 2.99 Å and 4 V at 3.43 Å", "V": "3 B (1 at 2.65 and 2 at 2.82 Å), 10 Ru (6 at 2.77 and 4 at 2.95 Å), 2 V at 2.99 Å and 2 Zr at 3.43 Å", "Ru1": "4 B at 2.19 Å, 6 Ru (4 at 2.70 and 2 at 2.99 Å) and 4 V at 2.77 Å", "Ru2": "2 B at 2.14 Å (89° apart), 2 Zr at 2.63 Å, 6 Ru at 2.69 to 3.06 Å and 4 V (2 at 2.77 and 2 at 2.95 Å)", "B": "6 Ru (4 at 2.14 and 2 at 2.19 Å) and 3 V (1 at 2.65 and 2 at 2.82 Å)"}, "lowest_mixture_of_other_formulas": [{"formula": "Zr2VRu5B2", "space_group": "P4/mbm", "share_of_atoms": 0.5, "formation_energy_eV_per_atom": -0.687, "structure_is_from": "Alexandria"}, {"formula": "VB", "space_group": "Cmcm", "share_of_atoms": 0.2, "formation_energy_eV_per_atom": -0.917, "structure_is_from": "the Materials Project"}, {"formula": "Ru", "share_of_atoms": 0.167}, {"formula": "V3Ru5", "space_group": "Pbam", "share_of_atoms": 0.133, "formation_energy_eV_per_atom": -0.29, "structure_is_by_analogy": true}], "energy_above_that_mixture_meV_per_atom": 228}, "structure": {"cell": {"a": 9.303, "c": 2.991}, "sites": [["Zr", "2a", 0, 0, 0], ["V", "4g", 0.1768, 0.6768, 0], ["Ru", "2c", 0, 0.5, 0.5], ["Ru", "8j", 0.076, 0.2199, 0.5], ["B", "4g", 0.3785, 0.8785, 0]], "relaxed_in": "r²SCAN", "before_relaxation": {"source": "a guess, made by putting other elements into a known structure and scaling its cell", "space_group": "P4/mbm", "cell": {"a": 9.33, "c": 3.013}, "sites": [["Zr", "2a", 0, 0, 0], ["V", "4g", 0.1772, 0.6772, 0], ["Ru", "2c", 0, 0.5, 0.5], ["Ru", "8j", 0.0703, 0.2161, 0.5], ["B", "4g", 0.3762, 0.8762, 0]]}}, "notes_on_the_results": {"notes": ["The formation energy is relative to ω-Zr (lower in r²SCAN than its usual form), bcc V, hcp Ru and α-rhombohedral B.", "The magnetic order is undecided, since the lowest states are too close to rank with confidence.", "Its electrons could fill whole bands, but these overlap the next by at least 1.00 eV."]}, "run_times": {"relaxation_and_ground_state": ["The learned potential PET-OMat, first guess at the structure, which DFT may not use (20 atoms): 8 s on 4 vCPUs (AMD EPYC).", "r²SCAN single point, 4 runs (20 atoms): from 21 s (126 k-points, light settings) to 57 s (32 k-points, spin-polarised) on 4 vCPUs (Intel Xeon), summing to 2.6 min.", "r²SCAN single point, 10 runs (spin-polarised): from 9 s (20 atoms, 126 k-points, light settings) to 62 s (20 atoms, 352 k-points) on 16 vCPUs, summing to 4.8 min.", "r²SCAN relaxation, 3 runs (20 atoms, spin-polarised): from 33 s (144 k-points, 5 steps) to 2.2 min (352 k-points, 4 steps) on 16 vCPUs (Intel Xeon), summing to 4.2 min.", "r²SCAN single point, 5 runs (40 atoms, spin-polarised, light settings): from 65 s (72 k-points) to 2.6 min (81 k-points) on 16 vCPUs (Intel Xeon), summing to 8.4 min.", "r²SCAN single point with band energies (20 atoms, 352 k-points, bands at 174 k-points, spin-polarised): 4.2 min on 16 vCPUs (Intel Xeon).", "Together these used 5.9 vCPU-hours."]}}